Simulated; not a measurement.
{"formula": "YGe", "space_group": "I4_1/amd", "property": "Bader charges", "method": {"name": "r²SCAN, with Bader's analysis of the density", "program": "our DFT code", "known_error": "In our tests on over 100 crystals, our DFT code's and VASP's mean charges of an element differed by 0.01 e in the median, and by about 0.3 e at most, in perchlorates, where our DFT code's match a calculation with all the electrons."}, "notes": ["A Bader charge is not an oxidation state: in a salt it's usually smaller, and in an alloy it also counts how the atoms share the space.", "Our own script averages the atoms' charges, and gives any maximum of the density on a bond between two like atoms of a non-metal or metalloid to those atoms.", "Electrons between the atoms, as in an electride, count as an atom's unless the density has a maximum there."], "caution": "The crystal's structure or ground state is in some doubt; see the notes after the results.", "structure": {"origin_choice": 2, "cell": {"a": 4.117, "c": 21.561}, "sites": [["Y", "8e", 0, 0.25, 0.0691], ["Ge", "8e", 0, 0.25, 0.2073]], "relaxed_in": "r²SCAN", "starting_structure": "a calculated one from the Alexandria database"}, "values": {"mean_charges_e": {"Y": 1.54, "Ge": -1.54}, "mean_basin_volumes_Å3": {"Y": 16.9, "Ge": 28.8}}, "ground_state": {"method": "r²SCAN", "program": "our DFT code", "energy_above_hull_meV_per_atom": 29, "magnetic_order": "ferromagnetic", "kind_of_order_is_decided_in_this_method": false}, "notes_on_the_results": {"notes": ["The remaining notes are on the crystal's structure and ground state.", "The crystal lies 29 meV per atom above another structure of this formula, one from the Materials Project in space group Cmcm.", "The magnetic order is undecided, since the lowest states are too close to rank with confidence. DFT often gives a metal weak moments that the real one lacks, so this one's may not be real."]}, "run_times": {"this_property": ["Our DFT code, r²SCAN single point with Bader charges (8 atoms, 576 k-points, spin-polarised): 46 s on 4 vCPUs (AMD EPYC)."]}}